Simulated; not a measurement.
{"formula": "Sr2ZnSi2O7", "space_group": "P-42_1m", "property": "large polarons", "method": {"name": "r²SCAN, by Fröhlich's model and Feynman's solution of it, from the band masses, the Born charges and the vibrations at Γ", "program": "dft", "known_error": "In our tests on six simple semiconductors and halides, the electrons' coupling lay within 20% of the value that follows from measurements in five (listed by Devreese, arXiv:cond-mat/0004497) and was half of it in CuCl (whose measured phonon we took from memory), and holes, edges of d or f bands and compounds of Pb, Bi or Po weren't tested."}, "notes": ["Masses are in electron masses, at the polar phonons' energy from each band edge, and α is the Fröhlich coupling. The model leaves out short-range forces, which can trap a carrier whatever its α.", "The remaining notes are on the crystal's structure and ground state.", "The gap in r²SCAN is typically 20 to 30% too narrow, by our tests."], "structure": {"cell": {"a": 8.002, "c": 5.169}, "sites": [["Sr", "4e", 0.1655, 0.6655, 0.4931], ["Zn", "2a", 0, 0, 0], ["Si", "4e", 0.3613, 0.8613, 0.0529], ["O", "2c", 0, 0.5, 0.8393], ["O", "4e", 0.3603, 0.8603, 0.7432], ["O", "8f", 0.0799, 0.1903, 0.8012]], "relaxed_in": "r²SCAN", "starting_structure": "a calculated one from the Materials Project"}, "values": {"electron_frohlich_coupling": 2.59, "electron_polaron_binding_meV": 143, "electron_polaron_mass_m_e": 0.76, "hole_frohlich_coupling": 6.35, "hole_polaron_binding_meV": null, "hole_polaron_mass_m_e": null, "mean_longitudinal_polar_phonon_meV": 53}, "ground_state": {"method": "r²SCAN", "program": "dft", "energy_above_hull_meV_per_atom": 0, "magnetic_order": "none"}, "notes_on_the_results": {"notes": ["ε∞ is 2.83 and ε₀ is 8.17, and 1/ε∞ − 1/ε₀, as a mean over directions, is 0.230. The longitudinal polar modes that screen most lie between 23 and 129 meV. One mean stands for them only roughly.", "Electrons, at Γ: the conductivity mass is 0.45, and α uses ⟨√m⟩² = 0.45. Summed over the polar modes, α is 2.59, and with a mean phonon of 53 meV the length √(ħ/2mω) is 12.6 Å. The polaron is bound by 143 meV, and its mass is 0.76.", "Holes, at Z: the conductivity mass is 2.6, and α uses ⟨√m⟩² = 2.7. Summed over the polar modes, α is 6.35, and with a mean phonon of 53 meV the length √(ħ/2mω) is 5.2 Å. The polaron is bound by 383 meV, and its mass is 27. The polaron's binding and mass count as no value, since so strongly coupled a carrier may well trap itself and hop, which a large polaron's model doesn't describe."]}, "run_times": {"this_property": ["r²SCAN DFPT Γ-point phonons, permittivity and Born charges with their ground state (24 atoms, 24 k-points, further k-points of its own for the field's response): 2.5 min on 4 vCPUs (Intel Xeon 6975P-C).", "r²SCAN single point with band energies, 2 runs (24 atoms, 24 k-points, bands at 49 k-points): 13 to 17 s each on 16 vCPUs (AMD EPYC).", "Together these used 18 vCPU-minutes."]}}